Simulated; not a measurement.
{"formula": "LiCaCrF6", "space_group": "P-31c", "property": "magnetic ground state among collinear orders", "method": {"name": "r²SCAN+U (U = 1 eV on Cr)", "program": "dft", "known_error": "On oxides and halides with a U in our tests, it told rightly whether a magnet has a net moment or is an antiferromagnet in 158 of 184, missed measured ordered moments by 0.3 μB on average, and gave an order to 10 of 11 that really have none. Its competing phases and elements may have used one too. Put on one zero, their energies agreed within 0.13 meV per atom in nine of ten, but about one magnetic run in fifty ended in another state."}, "notes": ["The moments are spins alone, and a site's is that within a sphere whose radius is about 0.4 of its atom's shortest bond.", "In our tests on five chlorides and bromides, the gap in r²SCAN with a U was up to 1.5 eV too narrow. We have tested no fluoride, whose gap may be several eV too narrow."], "caution": "Some of these results are doubtful; see the notes after them.", "structure": {"cell": {"a": 5.085, "c": 9.791}, "sites": [["Li", "2c", "1/3", "2/3", 0.25], ["Ca", "2b", 0, 0, 0], ["Cr", "2d", "2/3", "1/3", 0.25], ["F", "12i", 0.0147, 0.3633, 0.6404]], "relaxed_in": "r²SCAN+U (U = 1 eV on Cr)", "starting_structure": "a calculated one from the Materials Project"}, "values": {"magnetic_order": "ferromagnetic", "kind_of_order_is_decided_in_this_method": false, "net_moment_μB_per_formula_unit": 3.0, "magnetisation_T": 0.32, "site_moments_μB": {"Cr": 2.41}, "list_of_orders": [{"order": "parallel spins", "energy_meV_per_magnetic_atom": 0}, {"order": "spins opposed in none of the Cr–Cr pairs at 5.08 Å and half at 5.71 Å", "energy_meV_per_magnetic_atom": 0.0}, {"order": "spins opposed in none of the Cr–Cr pairs at 5.08 Å and all at 5.71 Å", "energy_meV_per_magnetic_atom": 0.1}, {"order": "spins opposed in 2/3 of the Cr–Cr pairs at 5.08 Å and 1/3 at 5.71 Å", "energy_meV_per_magnetic_atom": 0.1}]}, "ground_state": {"method": "r²SCAN+U", "program": "dft", "energy_above_hull_meV_per_atom": 0}, "notes_on_the_results": {"notes": ["By their coarse meshes of k-points, the list's energies can be several meV off.", "The lowest orders that were compared lie within 1 meV per magnetic atom of each other, so in this method the crystal would order only below about 10 K, if at all, unless other pairs of spins couple more strongly.", "The magnetic order is undecided, since the lowest states are too close to rank with confidence. One of them has opposed spins and no net moment, and the values are for another.", "This is the lowest state found from seven collinear starts. The list's distances and energies, per Cr, are from rougher runs with fewer k-points, on the structure relaxed from parallel spins. The gap depends on the order: in r²SCAN+U and on the same k-points, another state, with opposed spins and no net moment, has a gap that is 0.06 eV wider. The list leaves out further states, from +0.1 up."]}}